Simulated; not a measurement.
{"formula": "Ba4CrPa3O12", "space_group": "Im-3m", "property": "magnetic moments under pressure", "method": {"name": "r²SCAN, from cells of slightly less and more volume with the shape and atoms relaxed, at 0 K", "program": "dft", "known_error": "In our tests of r²SCAN on three strongly magnetic metals, the net moment's fall with pressure was within 12% of the measured one in two of them, but three times too small in YFe₂, and in 29 crystals whose d ln m/d ln V was 1 or more, another meta-GGA found no magnetic order in half, and typically differed by a factor of two in the rest."}, "notes": ["The values leave out spin–orbit coupling.", "The remaining notes are on the crystal's structure and ground state.", "Few compounds of Pa have been made, so a missing competing phase is likelier than usual.", "A partly filled 5f shell has several states in r²SCAN, and a calculation can end in one that is up to 0.1 eV per atom above the lowest, with another gap and another ranking of the magnetic orders.", "Without a U, r²SCAN can turn an insulating oxide or halide with moments into a metal.", "r²SCAN can give a metal moments that are too large, or that the real one lacks, and can choose the wrong order.", "r²SCAN puts the magnetic metals Cr, Fe and Co too low in energy beside many of their compounds, so this crystal's energy above the hull may be too high."], "caution": "The crystal's structure or ground state is in some doubt; see the notes after the results.", "structure": {"cell": {"a": 8.696}, "sites": [["Ba", "8c", 0.25, 0.25, 0.25], ["Cr", "2a", 0, 0, 0], ["Pa", "6b", 0, 0.5, 0.5], ["O", "12d", 0.25, 0, 0.5], ["O", "12e", 0.2408, 0, 0]], "relaxed_in": "r²SCAN", "starting_structure": "a calculated one from the Alexandria database"}, "values": {"log_moment_slope_with_log_volume": 0.3, "hydrostatic_bulk_modulus_GPa": 133}, "ground_state": {"method": "r²SCAN", "program": "dft", "energy_above_hull_meV_per_atom": 133, "magnetic_order": "ferrimagnetic", "kind_of_order_is_decided_in_this_method": false}, "notes_on_the_results": {"notes": ["With 2% less and more volume (steps of 0.02 in ln V), and the shape and atoms relaxed, in the same magnetic order, the pressure changes by +2.77 and −2.55 GPa, which is a bulk modulus of 133 GPa.", "The integral of the spin density's size, which is 0.28 μB per atom, changes by −0.59% when squeezed and by +0.60% when stretched, so d ln m/d ln V is 0.30. The net moment doesn't change.", "The remaining notes are on the crystal's structure and ground state.", "The ground state's moments on protactinium are the spins alone, without the orbital moments that spin–orbit coupling brings. The real moments on protactinium, and their order, may be quite different, or they may vanish.", "The magnetic order is undecided, since the lowest states are too close to rank with confidence.", "The ground state's Fermi level lies about 0.2 eV above a gap of about 2.5 eV, with 2 electrons between them for every 20 atoms. r²SCAN puts the filled 5f levels of protactinium too high and the empty ones too low, which can close a gap, and then makes its magnetic order unreliable."]}, "run_times": {"this_property": ["r²SCAN relaxation in a fixed cell, 3 runs (20 atoms, 7×7×7 k-mesh, spin-polarised): from 63 s (2 steps) to 77 s (3 steps) on 16 vCPUs (Intel Xeon), summing to 3.4 min."]}}